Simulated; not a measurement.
{"formula": "Hf3Si", "space_group": "Pm-3m", "property": "surface energy and work function", "of": {"face": "(1 0 0)", "terminations": ["HfSi, with 2 Hf at 2.13 Å beneath it as cut", "2 Hf, with HfSi at 2.13 Å beneath it as cut"]}, "method": {"name": "r²SCAN on a slab", "program": "dft", "known_error": "In our r²SCAN tests, work functions were 0.2 eV too low on average and up to 0.7 (37 faces of 16 crystals), and five elements' mean surface energies within 21% of measurement; compounds' are untested."}, "notes": ["The surface stress is rough: in our test on one face of a metal, it went from 0.8 to 1.9 N/m with the mesh and the thickness.", "The cut breaks 22.1 Hf–Hf (3.01 Å) and 22.1 Hf–Si (3.01 Å) bonds per nm², for the two new faces together.", "The slab's two sides differ, so its energy and stress are their means, and any pair of numbers is in the order of the terminations.", "The slab is bare and stoichiometric. A learned potential (PET-OMat) chose its cut and starting positions, from which r²SCAN relaxed it, with its middle held. A reconstruction may have been missed, and no other thickness was tried.", "The values leave out spin–orbit coupling."], "caution": "The crystal's structure or ground state is in some doubt; see the notes after the results.", "values": {"mean_surface_energy_J_per_m2": 1.78, "work_function_eV": [3.53, 4.52], "mean_tensile_surface_stress_averaged_over_directions_N_per_m": 3.0, "outer_atoms_move_out_from_slab_middle_A": [{"Hf": 0.08, "Si": -0.16}, {"Hf": -0.12}]}, "structure": {"cell": {"a": 4.253}, "sites": [["Hf", "3c", 0, 0.5, 0.5], ["Si", "1a", 0, 0, 0]], "relaxed_in": "r²SCAN", "starting_structure": "a guess, made by putting other elements into a known structure and scaling its cell", "slab": {"atoms": 16, "thickness_A": 17.0, "surface_cell": {"a": 4.25, "b": 4.25, "gamma": 90.0}}}, "ground_state": {"method": "r²SCAN", "program": "dft", "energy_above_hull_meV_per_atom": 307, "magnetic_order": "none"}, "notes_on_the_results": {"notes": ["The remaining notes are on the crystal's structure and ground state.", "Another structure of this formula, one built by analogy with a form of Hf₃Ge, in space group P4_2/n, lies 268 meV per atom below the crystal."]}, "run_times": {"this_property": ["The learned potential PET-OMat, first guess at the structure, which DFT may not use (4 atoms): 7 s on 4 vCPUs (AMD EPYC).", "The learned potential PET-OMat, screening and relaxations of candidate slabs, 3 runs (at most 112 atoms): from 30 s (1 face) to 2.3 min (8 faces) on 16 vCPUs, summing to 3.5 min.", "r²SCAN relaxation in a fixed cell, 5 runs (cell with vacuum): from 18 s (24 atoms, 36 k-points, 4 steps) to 72 s (40 atoms, 30 k-points, 5 steps) on 16 vCPUs (AMD EPYC), summing to 3.6 min.", "r²SCAN single point, 4 runs (cell with vacuum): from 16 s (24 atoms, 81 k-points) to 60 s (40 atoms, 63 k-points) on 16 vCPUs (AMD EPYC), summing to 2.5 min.", "r²SCAN single point, 5 runs: from 14 s (4 atoms, 2,704 k-points) to 99 s (16 atoms, 169 k-points, cell with vacuum) on 4 vCPUs (AMD EPYC), summing to 4.0 min.", "Together these used 2.8 vCPU-hours.", "These runs were for 5 cuts of its faces together."]}}